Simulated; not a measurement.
{"formula": "BaPb2Sb2", "space_group": "R-3m", "property": "Bader charges", "method": {"name": "r²SCAN+rVV10, with Bader's analysis of the density", "program": "our DFT code", "known_error": "In our tests on over 100 crystals, our DFT code's and VASP's mean charges of an element differed by 0.01 e in the median, and by about 0.3 e at most, in perchlorates, where our DFT code's match a calculation with all the electrons."}, "notes": ["A Bader charge is not an oxidation state: in a salt it's usually smaller, and in an alloy it also counts how the atoms share the space.", "Our own script averages the atoms' charges, and gives any maximum of the density on a bond between two like atoms of a non-metal or metalloid to those atoms.", "Electrons between the atoms, as in an electride, count as an atom's unless the density has a maximum there.", "The values leave out spin–orbit coupling."], "caution": "The crystal's structure or ground state is in some doubt; see the notes after the results.", "values": {"mean_charges_e": {"Ba": 1.27, "Pb": 0.32, "Sb": -0.96}, "mean_basin_volumes_Å3": {"Ba": 29.6, "Pb": 32.7, "Sb": 43.2}}, "structure": {"cell": {"a": 4.645, "c": 29.149}, "sites": [["Ba", "3a", 0, 0, 0], ["Pb", "6c", 0, 0, 0.2077], ["Sb", "6c", 0, 0, 0.409]], "relaxed_in": "r²SCAN+rVV10", "starting_structure": "a calculated one from the Alexandria database"}, "ground_state": {"method": "r²SCAN+rVV10", "program": "our DFT code", "energy_above_hull_meV_per_atom": 0, "magnetic_order": "none"}, "notes_on_the_results": {"notes": ["The remaining notes are on the crystal's structure and ground state.", "The ground state's bands, in r²SCAN+rVV10, touch or overlap only slightly, and that functional can close a real gap."]}, "run_times": {"this_property": ["Our DFT code, r²SCAN+rVV10 single point with Bader charges (5 atoms, 578 k-points): 26 s on 4 vCPUs (Intel Xeon)."]}}